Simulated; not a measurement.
{"formula": "Sc2SnSe", "space_group": "Pmmn", "property": "electric field gradients and quadrupole couplings", "method": {"name": "r²SCAN", "program": "dft", "known_error": "In our tests on 74 crystals, 83 quadrupole couplings of various elements lay typically 10% from the measured ones, and within 25% four times in five, though small ones can be far off."}, "notes": ["The gradients are for atoms at rest. Vzz is the tensor's principal value of largest size. A coupling is the size of eQVzz/h, for the isotope's tabulated quadrupole moment Q (Stone, IAEA, INDC(NDS)-0833, 2021). A site's number counts its element's sites in the structure's order.", "Spin–orbit coupling is left out, which can move the gradients at and beside Sn. In our tests it moved some heavy elements' by next to nothing, and Bi's in Bi₂Se₃ by over half."], "caution": "Some of these results are doubtful; see the notes after them.", "structure": {"origin_choice": 2, "cell": {"a": 3.847, "b": 5.745, "c": 8.303}, "sites": [["Sc", "2a", 0.25, 0.25, 0.1179], ["Sc", "2a", 0.25, 0.25, 0.641], ["Sn", "2b", 0.25, 0.75, 0.624], ["Se", "2b", 0.25, 0.75, 0.117]], "relaxed_in": "r²SCAN", "starting_structure": "a calculated one from the Alexandria database"}, "values": {"sites": {"Sc1": {"Vzz_1e21_V_per_m2": 3.14, "asymmetry": 0.16, "Vzz_axis": "along b (towards a neighbouring Se)", "isotope": "45Sc", "quadrupole_coupling_size_MHz": 16.7, "highest_NQR_line_MHz": 3.57}, "Sc2": {"Vzz_1e21_V_per_m2": -1.57, "asymmetry": 0.01, "Vzz_axis": "along b (towards a neighbouring Sn)", "isotope": "45Sc", "quadrupole_coupling_size_MHz": 8.36, "highest_NQR_line_MHz": 1.79}, "Sn": {"Vzz_1e21_V_per_m2": 10.8, "asymmetry": 0.59}, "Se": {"Vzz_1e21_V_per_m2": 2.45, "asymmetry": 0.31}}}, "ground_state": {"method": "r²SCAN", "program": "dft", "energy_above_hull_meV_per_atom": 68, "magnetic_order": "none"}, "notes_on_the_results": {"notes": ["At Sn and Se, a coarser mesh of k-points may change the gradient by up to a quarter, or by 0.04 × 10²¹ V/m² where it is small."]}, "run_times": {"this_property": ["r²SCAN single point with electric field gradients, 2 runs (8 atoms): 16 s (1,056 k-points) and 31 s (2,100 k-points) on 16 vCPUs (Intel Xeon)."]}}